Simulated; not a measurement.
{"formula": "Ba4Sn3O10", "space_group": "I4/mmm", "property": "elastic stiffness", "method": {"name": "r²SCAN, from the stresses under strains of about 1% with the atoms relaxed, at 0 K", "program": "dft", "known_error": "In our tests of r²SCAN on semiconductors and insulators without moments, the bulk modulus was typically 6% from the measured one (167 crystals), and the shear modulus 4%, mostly too high (57)."}, "notes": ["The constants are the independent ones, in Voigt's notation, with x along a and y in the plane of a and b.", "The first three moduli are a polycrystal's, as Hill's means of Reuss's and Voigt's bounds, and they give the sound speeds and the Debye temperature. The hydrostatic bulk modulus is a single crystal's, in the limit of zero pressure. The minimum conductivity is Cahill's estimate of what vibrations alone would carry in the same solid fully disordered, at high temperature, and isn't the crystal's.", "An elastically stable crystal can still have unstable vibrations.", "The values leave out spin–orbit coupling.", "The remaining notes are on the crystal's structure and ground state.", "The gap of an oxide of Zn, Cd, In or tetravalent Sn in r²SCAN is often half the real one."], "values": {"bulk_modulus_GPa": 133, "shear_modulus_GPa": 75.7, "young_modulus_GPa": 191, "poisson_ratio": 0.26, "elastically_stable": true, "elastic_constants_GPa": {"C11": 248, "C12": 74.9, "C13": 80.0, "C33": 236, "C44": 64.3, "C66": 88.1}, "density_g_per_cm3": 6.91, "hydrostatic_bulk_modulus_GPa": 133, "bulk_modulus_bounds_GPa": [133, 133], "shear_modulus_bounds_GPa": [75.0, 76.4], "universal_anisotropy_index": 0.09, "bulk_over_shear_modulus": 1.76, "young_moduli_along_x_y_z_GPa": [210, 210, 197], "linear_compressibilities_along_x_y_z_per_TPa": [2.46, 2.46, 2.56], "longitudinal_sound_speed_km_per_s": 5.82, "transverse_sound_speed_km_per_s": 3.31, "mean_sound_speed_km_per_s": 3.68, "debye_temperature_K": 444, "minimum_lattice_thermal_conductivity_W_per_m_K": 1.1}, "structure": {"cell": {"a": 4.143, "c": 29.83}, "sites": [["Ba", "4e", 0, 0, 0.2969], ["Ba", "4e", 0, 0, 0.4313], ["Sn", "2a", 0, 0, 0], ["Sn", "4e", 0, 0, 0.1388], ["O", "4c", 0, 0.5, 0], ["O", "4e", 0, 0, 0.0692], ["O", "4e", 0, 0, 0.2078], ["O", "8g", 0, 0.5, 0.1379]], "relaxed_in": "r²SCAN", "starting_structure": "a calculated one from the Alexandria database"}, "ground_state": {"method": "r²SCAN", "program": "dft", "energy_above_hull_meV_per_atom": 0, "magnetic_order": "none"}, "run_times": {"this_property": ["r²SCAN relaxation in a fixed cell for the elastic constants, 5 runs (17 atoms, 81 k-points): from 7 s (3 steps) to 51 s (6 steps) on 16 vCPUs, summing to 2.7 min."]}}